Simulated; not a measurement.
{"material": "amorphous Sc₀.₈Ta₀.₂O₁.₂₄N₀.₃₁ on Si₃Ge", "family": "amorphous insulators on silicon, germanium and other cubic channels", "design": {"channel": "Si3Ge", "host": "Sc", "guest": "Ta", "share": 0.2, "nitrogen": 0.2}, "what": "band alignment of amorphous Sc₀.₈Ta₀.₂O₁.₂₄N₀.₃₁ and Si₃Ge(001), as the mean of 9 stacks", "method": "A stack is periodic, with two abrupt interfaces on Si₃Ge(001), and has no native oxide, interlayer or hydrogen. No fixed charge is added. The insulator has just enough extra anions to take the electrons of the faces' cut bonds. The channel is an unstrained, ordered cell of eight atoms, and not a random alloy. The insulator was melted and quenched between the faces by the learned potential PET-MAD, with every mass set to 25 u, under restraints that keep the channel whole, its back bonds free of anions, the anions apart and the film unpolarised. Then r²SCAN relaxed it for up to about eight steps at one k-point, with the channel's inner planes held, and lined up the two sides by the potentials at their atoms. The insulator's edges are medians over 4 cells of the glass alone, which PET-MAD quenched and r²SCAN relaxed. They are from PBE0 with 1/ε∞ of exact exchange, in one snapshot of PET-MAD's zero-point and 300 K vibrations. The channel's edges are HSE06's at r²SCAN's lattice, with the valence edge raised as spin–orbit coupling raises r²SCAN's. The code is our DFT code, but for the channel's lattice and spin–orbit shift and the glass's ε∞, which are VASP's. VASP is version 6.6.1, in our patched build r9 for the channel, and our patched build r10 for the permittivity. Stacks and cells of the glass are tested by their structures, with limits of our own, and those that fail are left out of the means. A stack fails if no chain of bonds leads through its insulator, if it holds a molecule of N₂, or if it partly crystallised. A cell of the glass fails for either of the last two reasons, and also counts as partly crystallised if neighbouring cations' bond-order vectors q₆ overlap by over 0.5 on average. One with a bond between two anions is also run in r²SCAN on 2×2×2 k-points, and fails unless it has a gap of at least 0.5 eV there. Any that fail several tests are counted under only one. The method's own check against measurements was made without these tests. In 1 of the 4 cells of the glass that count, the conduction edge passes over a different number of empty levels in the snapshot than at rest, so its shift with the vibrations is partly a change of level. PET-MAD gives forces in two ways, as the gradient of its energy and by a quicker direct prediction, which needn't agree with it. The glass alone was quenched with the gradient. The stacks, and the glasses in the method's own check against measurements, were quenched with the direct forces. On average, the middles of the stacks' films are 92% as dense as the glass. In 2 of the 9 stacks that count, the potential bends inside the channel as if that had lost electrons to the film. The optical permittivity is from r²SCAN in VASP.", "check_against_measurements": {"summary": "This method failed its check, against internal photoemission from one group on 12 channels and photoemission from seven groups on silicon. Between channels, a change in the insulator's conduction edge over the channel's valence edge was 0.68 eV off (root mean square), where 0.5 was allowed and predicting no change gives 0.70. A change of insulator was 0.69 eV off for electrons, against 0.64, and 0.87 for holes, against 0.92. Without silica, both were about twice as far off as predicting no change. Against internal photoemission, the conduction edges of insulators other than silica lay 0.5 eV too low on silicon, on average, and 0.5 eV too high on germanium. Barriers for holes were 0.7 eV too high on average, and Al₂O₃'s and HfO₂'s on silicon 0.9 to 2.3 eV too high. Nine of the alloy channels weren't compared, SiGe among them. The channel's gap, which the barrier for electrons subtracts, is unchecked, as are the density, the permittivity and the bonds.", "properties": {}}, "caveats": ["The potential feels no long-range field, and it sets where the ions near the interface end up, and so the interface's dipole. Melting eight pairs again in r²SCAN moved their mean barriers by up to 0.7 eV, and the standard errors leave that out.", "A stack has a gap if r²SCAN gives it over 0.3 eV at its one k-point. The others are averaged in, and the mean is unsound if they are the majority.", "By our own rule, a cell is partly crystallised if its cations' strongest Bragg peak is over half a perfect crystal's. Glassy ones have 0.15 to 0.4 of it, and some lie between.", "The hybrid's gaps of these glasses can miss those of real films by about 2 eV either way. Silica's is 9.9 eV against a measured 8.9 (Afanas'ev and Stesmans, 2000)."], "against_photoemission": "This very pair wasn't compared. In the check's Sc₂O₃ on Si, the insulator's conduction edge over the channel's valence edge is 0.33 eV below one group's measured value, and the barrier for holes is 0.51 eV above what follows from that group's gap of the insulator. Nitrogen moves the valence edge, and this design may miss by another amount.", "percent_of_stacks_with_a_gap": 66.667, "channel_gap_ev": 0.915, "values": {"electron_barrier_ev": 1.369, "hole_barrier_ev": 2.336, "insulator_gap_ev": 4.62, "density_g_cm3": 4.835, "optical_permittivity": 4.697}, "standard_errors_of_sampling": {"electron_barrier_ev": 0.167, "hole_barrier_ev": 0.205, "insulator_gap_ev": 0.09, "density_g_cm3": 0.134, "optical_permittivity": 0.135}, "standard_deviation_between_stacks_ev": 0.476, "with_the_glass_edges_from": {"r2scan": {"electron_barrier_ev": 0.802, "hole_barrier_ev": 1.749}, "hse06": {"electron_barrier_ev": 1.233, "hole_barrier_ev": 2.234}, "dielectric_dependent_pbe0_at_rest": {"electron_barrier_ev": 1.453, "hole_barrier_ev": 2.47}}, "tests_of_the_structures": {"stacks": {"calculated": 10, "passed": 9, "partly_crystallised": 1}, "cells_of_the_glass": {"calculated": 6, "passed": 4, "partly_crystallised": 2}}, "definitions": "The barrier for holes is the channel's valence edge less the insulator's, and that for electrons is the insulator's conduction edge less the channel's. By our own rule, the glass's valence edge passes over one filled level for every 20 anions, which in oxides usually puts it 0.2 to 0.7 eV under the highest, and with nitrogen can put it further. Its conduction edge passes over up to as many empty levels that are spread over fewer than ten atoms.", "run_times": ["r²SCAN and HSE06 on the channel's crystal in our DFT code (8 atoms): 120 s on 16 vCPUs (Intel Xeon).", "melt and quench of the insulator on the channel with PET-MAD, 10 runs (230 atoms): 471 to 2,065 s each on 16 vCPUs (AMD EPYC, Intel Xeon).", "r²SCAN relaxation of the stack in our DFT code, 10 runs (230 atoms): 174 to 432 s each on 16 vCPUs (AMD EPYC, Intel Xeon).", "melt, quench and vibrations of the glass with PET-MAD, on its energy's gradient, 6 runs (102 atoms): 2,633 to 3,843 s each on 4 vCPUs (AMD EPYC).", "r²SCAN relaxation of the glass in our DFT code, 6 runs (102 atoms): 72 to 853 s each on 16 vCPUs (AMD EPYC, Intel Xeon).", "levels of the glass in our DFT code, once with HSE06 and twice with dielectric-dependent PBE0, 6 runs (102 atoms): 200 to 387 s each on 16 vCPUs (AMD EPYC, Intel Xeon)."]}